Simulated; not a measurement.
{"formula": "Mg2Pd2InGa", "space_group": "Pmc2_1", "property": "relaxed structure and formation energy", "method": {"name": "r²SCAN", "program": "dft", "known_error": "On alloys and other crystals with few anions or none in our tests, it missed measured formation enthalpies by 0.05 eV per atom and volumes by 1.5% on average. Its competing phases and elements may have used any of our builds. Put on one zero, their energies agreed within 0.13 meV per atom in nine of ten, but about one magnetic run in fifty ended in another state."}, "notes": ["A learned potential took the relaxation's first steps, and DFT finished it. No distortion of lower symmetry was looked for, except any that an order of spins or orbitals brings, so the crystal may be unstable against one.", "The hull is built from a list of measured and predicted phases of these elements, in the same method. Most of those were relaxed by a learned potential and then loosely by DFT, which in a few left the potential's cell as it was.", "In our tests the cohesive energies of 22 transition metals missed by 0.4 eV per atom on average, and a compound carries its elements' errors in proportion.", "The states at the Fermi level are averaged over about 0.1 eV.", "A label such as Mg1 counts that element's sites, in the structure's order.", "Our list of phases has no other structure of this formula, so none was compared."], "values": {"formation_energy_eV_per_atom": -0.524, "energy_above_hull_meV_per_atom": 51, "cohesive_energy_eV_per_atom": 3.33, "band_gap_eV": 0.0, "states_at_fermi_level_per_eV_per_atom": 0.33, "unenhanced_sommerfeld_coefficient_mJ_per_K2_per_mol_of_atoms": 0.78, "density_g_per_cm3": 6.98, "volume_Å3_per_atom": 17.68, "magnetic_order": "none", "dimensions_of_bonding": 3, "is_polar": true, "nearest_neighbours_Å": {"Pd–Ga": 2.57, "Mg–Pd": 2.63, "Pd–In": 2.78}, "neighbours": {"Mg1": "4 Pd (1 at 2.63, 1 at 2.67 and 2 at 2.79 Å), 2 Ga at 2.81 Å, 2 In at 2.91 and 3.28 Å and 2 Mg at 3.02 Å", "Mg2": "5 Pd (2 at 2.73, 2 at 2.85 and 1 at 3.23 Å), 2 Ga at 2.95 and 2.97 Å and 4 Mg (2 at 3.02 and 2 at 3.20 Å)", "Pd1": "6 Mg at 2.63 to 2.85 Å, 2 Ga at 2.66 Å and 1 In at 2.79 Å", "Pd2": "2 Ga at 2.57 and 2.66 Å, 4 In (2 at 2.78 and 2 at 2.85 Å) and 3 Mg (2 at 2.79 and 1 at 3.23 Å)", "In": "5 Pd (2 at 2.78, 1 at 2.79 and 2 at 2.85 Å), 2 Mg at 2.91 and 3.28 Å, 2 Ga at 2.98 Å and 2 In at 3.38 Å", "Ga": "4 Pd (1 at 2.57 and 3 at 2.66 Å), 4 Mg (2 at 2.81, 1 at 2.95 and 1 at 2.97 Å) and 2 In at 2.98 Å"}, "shortest_distances_of_other_pairs_Å": {"Pd–Pd": 3.27}, "lowest_mixture_of_other_formulas": [{"formula": "Mg3Pd2Ga", "space_group": "Fd-3m", "share_of_atoms": 0.464, "formation_energy_eV_per_atom": -0.602, "structure_is_by_analogy": true}, {"formula": "Mg2Pd2Ga3", "space_group": "C2/m", "share_of_atoms": 0.208, "formation_energy_eV_per_atom": -0.54, "structure_is_from": "Alexandria"}, {"formula": "MgPd2In2", "space_group": "P-3m1", "share_of_atoms": 0.208, "formation_energy_eV_per_atom": -0.617, "structure_is_from": "Alexandria"}, {"formula": "Pd3In7", "space_group": "Im-3m", "share_of_atoms": 0.119, "formation_energy_eV_per_atom": -0.458, "structure_is_from": "the Materials Project"}], "energy_above_that_mixture_meV_per_atom": 51}, "structure": {"cell": {"a": 4.226, "b": 8.415, "c": 5.965}, "sites": [["Mg", "2a", 0, 0.2107, 0], ["Mg", "2b", 0.5, 0.0684, 0.2998], ["Pd", "2a", 0, 0.1011, 0.5862], ["Pd", "2b", 0.5, 0.42, 0.0822], ["In", "2a", 0, 0.406, 0.4026], ["Ga", "2b", 0.5, 0.2755, 0.7025]], "relaxed_in": "r²SCAN", "before_relaxation": {"source": "a calculated one from the Alexandria database", "space_group": "Pmc2_1", "cell": {"a": 4.241, "b": 8.488, "c": 6.062}, "sites": [["Mg", "2a", 0, 0.2106, 0], ["Mg", "2b", 0.5, 0.0698, 0.301], ["Pd", "2a", 0, 0.1002, 0.5883], ["Pd", "2b", 0.5, 0.4167, 0.0834], ["In", "2a", 0, 0.4078, 0.4006], ["Ga", "2b", 0.5, 0.2761, 0.7012]]}}, "notes_on_the_results": {"notes": ["The formation energy is relative to hcp Mg, fcc Pd (ferromagnetic in r²SCAN, unlike the real metal; the moments lower that metal by about 10 meV per Pd atom), tetragonal In and α-Ga.", "No lower state came from starting with parallel spins."]}, "run_times": {"relaxation_and_ground_state": ["The learned potential PET-MAD, first guess at the structure, which DFT may not use (12 atoms): 9 s on 4 vCPUs (Intel Xeon).", "r²SCAN single point, 5 runs (12 atoms): from 11 s (48 k-points, spin-polarised) to 42 s (400 k-points) on 4 vCPUs (AMD EPYC), summing to 2.2 min.", "r²SCAN relaxation, 2 runs (12 atoms): 21 s (200 k-points, 6 steps) and 29 s (400 k-points, 5 steps) on 16 vCPUs (AMD EPYC).", "r²SCAN single point with band energies (12 atoms, 210 k-points, bands at 204 k-points): 25 s on 16 vCPUs (AMD EPYC).", "Together these used 29 vCPU-minutes."]}}